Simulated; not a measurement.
{"formula": "CeAuAl3", "space_group": "I4mm", "property": "plasma frequency and Fermi velocity", "method": {"name": "r²SCAN", "program": "The DFT code and BoltzTraP2 26.3.1", "known_error": "In our tests on 28 metals, its plasma frequencies missed the measured ones by 13% in the median and were mostly too high, most of all in the magnets Fe and FeSn, at 1.7 and 2.6 times the measured."}, "notes": ["BoltzTraP2 interpolated the bands from 440 irreducible k-points. The sums over the Fermi surface are at 300 K, without spin–orbit coupling, averaged over magnetic domains. The plasma frequency is Drude's, unscreened. All electrons are taken to have one mean free path λ, which isn't calculated. Correlations that make electrons heavier are left out.", "These are the figures of the magnetic order that is given, and can change much with that order.", "Where Ce's 4f states lie at the Fermi level, their correlation can make the real velocity and plasma frequency far lower.", "The remaining notes are on the crystal's structure and ground state.", "r²SCAN leaves the 4f electron of trivalent Ce at the Fermi level, which can make an insulator a metal. A partly filled 4f shell has several states in r²SCAN, and a calculation can end in one that is up to 0.1 eV per atom above the lowest.", "r²SCAN can give a metal moments that are too large, or that the real one lacks, and can choose the wrong order."], "caution": "The crystal's structure or ground state is in some doubt; see the notes after the results.", "values": {"plasma_frequency_eV": 3.18, "rms_fermi_velocity_1e5_m_per_s": 5.38, "resistivity_times_mean_free_path_1e-16_ohm_m2": 27.2, "lowest_plasma_frequency_eV": 3.16, "highest_plasma_frequency_eV": 3.23, "resistivity_times_mean_free_path_along_best_axis_1e-16_ohm_m2": 26.5, "resistivity_times_mean_free_path_along_worst_axis_1e-16_ohm_m2": 27.5}, "structure": {"cell": {"a": 4.314, "c": 10.947}, "sites": [["Ce", "2a", 0, 0, 0], ["Au", "2a", 0, 0, 0.3615], ["Al", "2a", 0, 0, 0.5886], ["Al", "4b", 0, 0.5, 0.2373]], "relaxed_in": "r²SCAN", "starting_structure": "a calculated one from the Materials Project"}, "ground_state": {"method": "r²SCAN", "program": "dft", "energy_above_hull_meV_per_atom": 0, "magnetic_order": "antiferromagnetic", "kind_of_order_is_decided_in_this_method": false}, "notes_on_the_results": {"notes": ["The plasma frequency is 3.16 eV in the ab plane and 3.23 along c, with a root mean square of 3.18.", "The resistivity times λ is 27.5 × 10⁻¹⁶ Ω m² in the ab plane and 26.5 along c, with a harmonic mean of 27.2.", "The remaining notes are on the crystal's structure and ground state.", "The magnetic order is undecided, since the lowest states are too close to rank with confidence.", "Spin–orbit coupling takes the ground state's density of states at the Fermi level from 0.28 to 0.77 per eV per atom. So large a change may come from a sharp peak, and is then unreliable."]}, "run_times": {"this_property": ["r²SCAN single point with band energies, 5 runs (10 atoms, 448 k-points, spin-polarised): from 76 s (bands at 179 k-points) to 2.4 min (bands at 440 k-points) on 16 vCPUs, summing to 10 min.", "BoltzTraP2, band interpolation and Boltzmann transport, 3 runs (10 atoms, 12 bands): from 6 s (440 irreducible k-points) to 7 s (179 irreducible k-points) on 4 vCPUs (Intel Xeon), summing to 20 s.", "Together these used 2.8 vCPU-hours."]}}